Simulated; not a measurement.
{"formula": "Ca2ZnGa7", "space_group": "P-4m2", "property": "relaxed structure and formation energy", "method": {"name": "r²SCAN", "program": "dft", "known_error": "On alloys and other crystals with few anions or none in our tests, it missed measured formation enthalpies by 0.05 eV per atom and volumes by 1.5% on average. Its competing phases and elements may have used any of our builds. Put on one zero, their energies agreed within 0.13 meV per atom in nine of ten, but about one magnetic run in fifty ended in another state."}, "notes": ["A learned potential took the relaxation's first steps, and DFT finished it. No distortion of lower symmetry was looked for, except any that an order of spins or orbitals brings, so the crystal may be unstable against one.", "The hull is built from a list of measured and predicted phases of these elements, in the same method. Most of those were relaxed by a learned potential and then loosely by DFT, which in a few left the potential's cell as it was.", "The states at the Fermi level are averaged over about 0.1 eV.", "A label such as Ga1 counts that element's sites, in the structure's order.", "The formation energy is relative to fcc Ca, hcp Zn and α-Ga.", "Our list of phases has no other structure of this formula, so none was compared."], "values": {"formation_energy_eV_per_atom": -0.429, "energy_above_hull_meV_per_atom": 1, "cohesive_energy_eV_per_atom": 2.98, "band_gap_eV": 0.0, "states_at_fermi_level_per_eV_per_atom": 0.21, "unenhanced_sommerfeld_coefficient_mJ_per_K2_per_mol_of_atoms": 0.49, "density_g_per_cm3": 5.41, "volume_Å3_per_atom": 19.44, "magnetic_order": "none", "dimensions_of_bonding": 3, "is_polar": false, "nearest_neighbours_Å": {"Ga–Ga": 2.45, "Zn–Ga": 2.57, "Ca–Ga": 3.24}, "neighbours": {"Ca": "14 Ga at 3.24 to 3.45 Å and 2 Zn at 3.41 Å", "Zn": "8 Ga (4 at 2.57 and 4 at 3.00 Å) and 4 Ca at 3.41 Å [distorted cuboctahedron]", "Ga1": "4 Ga at 2.57 Å, 4 Zn at 3.00 Å and 4 Ca at 3.41 Å [distorted cuboctahedron]", "Ga2 and Ga3": "8 Ga (4 at 2.59 and 4 at 3.00 Å) and 4 Ca at 3.45 Å [distorted cuboctahedron]", "Ga4": "5 Ga (1 at 2.45 and 4 at 2.59 Å) and 4 Ca at 3.25 Å", "Ga5": "3 Ga (1 at 2.45 and 2 at 2.57 Å), 2 Zn at 2.57 Å and 4 Ca at 3.24 Å"}, "lowest_mixture_of_other_formulas": [{"formula": "CaGa4", "space_group": "I4/mmm", "share_of_atoms": 0.5, "formation_energy_eV_per_atom": -0.422, "structure_is_from": "the Materials Project"}, {"formula": "CaZnGa3", "space_group": "I-4m2", "share_of_atoms": 0.5, "formation_energy_eV_per_atom": -0.438, "structure_is_from": "Alexandria"}], "energy_above_that_mixture_meV_per_atom": 1}, "structure": {"cell": {"a": 4.248, "c": 10.773}, "sites": [["Ca", "2g", 0, 0.5, 0.2471], ["Zn", "1a", 0, 0, 0], ["Ga", "1b", 0.5, 0.5, 0], ["Ga", "1c", 0.5, 0.5, 0.5], ["Ga", "1d", 0, 0, 0.5], ["Ga", "2g", 0, 0.5, 0.6377], ["Ga", "2g", 0, 0.5, 0.8652]], "relaxed_in": "r²SCAN", "before_relaxation": {"source": "a calculated one from the Alexandria database", "space_group": "P-4m2", "cell": {"a": 4.316, "c": 10.885}, "sites": [["Ca", "2g", 0, 0.5, 0.2449], ["Zn", "1a", 0, 0, 0], ["Ga", "1b", 0.5, 0.5, 0], ["Ga", "1c", 0.5, 0.5, 0.5], ["Ga", "1d", 0, 0, 0.5], ["Ga", "2g", 0, 0.5, 0.6382], ["Ga", "2g", 0, 0.5, 0.8659]]}}, "notes_on_the_results": {"notes": ["The relaxed crystal is itself among the listed phases, one from Alexandria.", "No moments survive from a start with parallel spins."]}, "run_times": {"relaxation_and_ground_state": ["The learned potential PET-MAD, first guess at the structure, which DFT may not use (10 atoms): 11 s on 4 vCPUs (Intel Xeon).", "r²SCAN single point, 4 runs (10 atoms): from 10 s (192 k-points, light settings) to 20 s (432 k-points) on 4 vCPUs (AMD EPYC), summing to 61 s.", "r²SCAN relaxation (10 atoms, 196 k-points, 6 steps): 24 s on 4 vCPUs (AMD EPYC).", "r²SCAN relaxation (10 atoms, 432 k-points, 5 steps): 14 s on 16 vCPUs (AMD EPYC).", "r²SCAN single point with band energies (10 atoms, 256 k-points, bands at 115 k-points): 13 s on 16 vCPUs (AMD EPYC).", "Together these used 14 vCPU-minutes."]}}